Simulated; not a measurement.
{"material": "amorphous Si₉₂Al₈ oxynitride with 74% N", "family": "silicate glasses and oxynitrides", "design": {"base": "Si", "second": "Al", "second_percent": 8, "third": null, "third_percent": 0, "fourth": null, "fourth_percent": 0, "nitrogen": 74}, "nominal_atomic_percent": {"Al": 3.29, "N": 43.56, "O": 15.3, "Si": 37.85}, "method": "One cell of this glass, which learned potentials quenched from the melt and DFT then relaxed. One cell's values scatter about the glass's. Springs kept the hot anions from pairing. So fast a quench leaves more disorder than a real glass has, and the composition may really crystallise or unmix. VASP then calculated the cells in r²SCAN+rVV10 at one k-point, without spin. A cell counts as relaxed if no force is over 0.15 eV/Å. A learned potential proposes how the ions follow a strain or a field, and directions in which it slides are pinned. That can leave one cell's modulus a fifth too high. The moduli are Voigt's averages, an upper bound. Neighbours are counted within 1.32 times the cation's usual distance to its three nearest anions, and their means are over the cations. The mean bond length averages each kind of bond's median. The formation energy is from the elements' crystals and molecules, whose runs had their own cutoff and k-meshes, with no correction. The electrons' responses are plain r²SCAN's. The spectrum is of independent electrons on a finer mesh, with the empty bands raised by HSE06's shift. Tauc's line is fitted where α is 30,000 to 200,000 per cm, and no gap is given where it ends well below the cells' lowest transitions. The index is at 633 nm, from ε∞ in a finite field, with that spectrum's dispersion.", "check_against_measurements": {"summary": "Against measurements on dense films and bulk glasses of oxides and oxynitrides, this method's mean error, and its root-mean-square error in a change, were: density 1% low and 5% (45 cases); Young's modulus 18% low and 21% (29 cases); index 1% high and 3% (34 cases); dielectric constant κ 3% low and 37% (76 cases); Tauc gap 13% low and 23% (31 cases, and 1 with no value). Over amorphous materials of all sorts, they were 1% high and 2% for 50 bond lengths, and 1% high and 13% for 53 coordination numbers. No formation energy or thermal conductivity was compared.", "properties": {"density": {"bar": "met", "least_change_taken_as_resolved": "12%"}, "Young's modulus": {"bar": "missed, with an error in a change of 21% (23% among films), against a bar of 11% and 64% for predicting no change", "least_change_taken_as_resolved": "26%"}, "refractive index": {"bar": "missed, with an error in a change of 4.1% among films, against a bar of 3.5% and 19% for predicting no change", "least_change_taken_as_resolved": "7%"}, "dielectric constant κ": {"bar": "missed, with an error in a change of 37% (45% among films), against a bar of 15% and 90% for predicting no change", "least_change_taken_as_resolved": "45%"}, "Tauc gap": {"bar": "missed, with an error in a change of 23%, against a bar of 9% and 39% for predicting no change", "least_change_taken_as_resolved": "26%"}, "mean bond length": {"bar": "missed, with an error in a change of 2.7% among films, against a bar of 2% and 22% for predicting no change", "least_change_taken_as_resolved": "4%"}, "mean coordination number": {"bar": "missed, with an error in a change of 13% (15% among films), against a bar of 10% and 69% for predicting no change", "least_change_taken_as_resolved": "17%"}}}, "atoms_in_the_cell": {"Al": 3, "N": 45, "O": 15, "Si": 39}, "density_g_per_cm3": 3.061, "youngs_modulus_gpa": 241.746, "mean_coordination": 4.071, "mean_bond_length_angstrom": 1.736, "formation_energy_ev_per_atom": -1.519, "static_dielectric_constant": 8.476, "refractive_index": 1.939, "tauc_gap_ev": 5.143, "bulk_modulus_gpa": 150.265, "shear_modulus_gpa": 98.122, "electronic_dielectric_constant": 3.67, "hse06_gap_between_levels_at_gamma_ev": 4.713, "failures": [], "structure_from_the_learned_potential": {"cubic_cell_side_angstrom": 10.357, "positions_angstrom": {"Al": [[4.668, 5.348, 0.359], [6.498, 4.807, 5.018], [1.083, 3.371, 4.411]], "N": [[3.008, 2.773, 10.184], [6.0, 6.558, 5.594], [6.958, 5.107, 3.287], [8.194, 0.883, 9.433], [7.658, 8.398, 9.672], [4.373, 4.911, 8.932], [6.31, 1.341, 7.137], [10.049, 9.185, 3.153], [3.545, 6.318, 7.075], [3.264, 6.263, 1.1], [9.64, 6.56, 4.106], [9.063, 6.15, 9.989], [8.211, 7.352, 1.947], [0.506, 6.707, 1.544], [0.639, 1.499, 3.996], [5.679, 10.153, 9.016], [6.509, 10.09, 1.435], [4.165, 1.031, 1.324], [3.968, 9.872, 6.661], [9.013, 7.693, 6.52], [9.298, 0.929, 1.967], [0.036, 2.935, 5.876], [5.949, 4.22, 6.671], [0.907, 4.446, 0.311], [1.549, 8.728, 6.868], [9.817, 10.341, 5.637], [5.961, 2.658, 9.654], [5.237, 9.887, 3.97], [6.577, 5.559, 0.486], [9.956, 9.027, 0.333], [1.842, 3.984, 8.076], [7.761, 0.587, 3.917], [5.338, 7.102, 2.724], [1.714, 1.176, 7.012], [9.309, 4.482, 2.188], [4.028, 2.476, 7.585], [4.858, 3.866, 1.398], [1.578, 0.405, 1.574], [6.631, 9.196, 6.333], [2.936, 2.649, 2.969], [3.45, 7.769, 4.82], [3.677, 9.108, 1.652], [2.583, 3.365, 5.439], [6.643, 6.623, 7.991], [7.205, 2.618, 2.031]], "O": [[7.605, 8.33, 4.255], [5.286, 7.834, 0.173], [4.355, 5.03, 4.246], [8.985, 5.15, 6.388], [0.332, 2.124, 9.339], [1.895, 6.433, 9.264], [5.078, 2.568, 4.885], [8.537, 2.862, 7.661], [8.657, 3.497, 10.124], [1.099, 6.331, 6.046], [7.974, 3.464, 4.786], [2.693, 10.099, 9.307], [1.226, 4.834, 3.529], [2.74, 0.042, 4.159], [9.81, 9.659, 8.167]], "Si": [[3.709, 2.653, 1.422], [2.772, 5.436, 8.301], [4.953, 10.158, 2.248], [2.948, 10.321, 0.6], [7.641, 0.921, 2.174], [7.979, 3.811, 3.042], [6.251, 9.157, 10.294], [9.517, 0.351, 3.861], [6.592, 1.264, 8.858], [3.788, 3.452, 4.319], [5.286, 5.697, 7.306], [9.101, 2.305, 9.094], [9.557, 4.659, 0.473], [10.105, 9.044, 6.714], [8.917, 7.936, 3.398], [0.003, 10.034, 1.639], [4.23, 7.57, 1.484], [2.421, 7.321, 6.194], [2.456, 2.775, 6.985], [7.171, 7.562, 6.554], [8.936, 3.541, 6.236], [8.891, 9.603, 9.465], [5.384, 2.637, 6.54], [9.846, 6.394, 5.781], [7.44, 6.607, 9.529], [2.473, 10.065, 7.594], [1.483, 3.269, 9.601], [4.353, 3.144, 9.106], [6.811, 6.324, 2.143], [2.059, 1.088, 3.115], [6.377, 3.472, 0.784], [0.498, 1.3, 5.815], [3.833, 9.482, 4.919], [0.043, 5.659, 2.879], [9.47, 7.414, 0.759], [1.702, 6.013, 0.499], [6.826, 9.716, 4.654], [4.74, 6.68, 4.322], [5.55, 10.118, 7.276]]}}, "structure_relaxed_by_dft": {"cubic_cell_side_angstrom": 10.354, "positions_angstrom": {"Al": [[4.675, 5.354, 0.346], [6.474, 4.795, 5.009], [1.082, 3.357, 4.412]], "N": [[3.004, 2.768, 10.178], [5.989, 6.558, 5.59], [6.951, 5.103, 3.284], [8.193, 0.882, 9.434], [7.656, 8.402, 9.67], [4.369, 4.913, 8.924], [6.312, 1.337, 7.128], [10.047, 9.177, 3.15], [3.546, 6.324, 7.074], [3.266, 6.261, 1.09], [9.642, 6.556, 4.113], [9.058, 6.146, 9.989], [8.207, 7.347, 1.951], [0.504, 6.697, 1.549], [0.633, 1.497, 3.997], [5.677, 10.152, 9.011], [6.511, 10.09, 1.436], [4.169, 1.035, 1.319], [3.964, 9.877, 6.655], [9.012, 7.69, 6.524], [9.3, 0.923, 1.946], [0.029, 2.933, 5.879], [5.944, 4.221, 6.669], [0.906, 4.448, 0.31], [1.553, 8.728, 6.866], [9.814, 10.333, 5.636], [5.969, 2.661, 9.643], [5.238, 9.884, 3.969], [6.578, 5.559, 0.482], [9.962, 9.014, 0.327], [1.84, 3.987, 8.073], [7.769, 0.585, 3.912], [5.332, 7.099, 2.725], [1.707, 1.177, 7.018], [9.314, 4.479, 2.195], [4.03, 2.478, 7.583], [4.86, 3.866, 1.376], [1.579, 0.404, 1.574], [6.623, 9.193, 6.328], [2.939, 2.645, 2.965], [3.445, 7.77, 4.815], [3.68, 9.11, 1.646], [2.58, 3.353, 5.438], [6.636, 6.631, 7.988], [7.204, 2.625, 2.035]], "O": [[7.612, 8.33, 4.271], [5.291, 7.83, 0.182], [4.366, 5.023, 4.255], [8.995, 5.146, 6.403], [0.328, 2.13, 9.34], [1.887, 6.434, 9.261], [5.071, 2.562, 4.884], [8.528, 2.862, 7.669], [8.643, 3.498, 10.131], [1.102, 6.33, 6.053], [7.967, 3.467, 4.793], [2.691, 10.09, 9.303], [1.233, 4.82, 3.532], [2.731, 0.048, 4.169], [9.815, 9.663, 8.168]], "Si": [[3.71, 2.656, 1.416], [2.767, 5.438, 8.296], [4.958, 10.157, 2.246], [2.949, 10.324, 0.602], [7.645, 0.928, 2.17], [7.978, 3.813, 3.046], [6.249, 9.161, 10.29], [9.52, 0.344, 3.862], [6.594, 1.265, 8.849], [3.778, 3.447, 4.315], [5.284, 5.704, 7.295], [9.093, 2.305, 9.103], [9.555, 4.66, 0.478], [10.107, 9.041, 6.717], [8.916, 7.93, 3.402], [0.006, 10.021, 1.634], [4.225, 7.57, 1.487], [2.423, 7.322, 6.192], [2.456, 2.773, 6.987], [7.169, 7.562, 6.543], [8.927, 3.538, 6.239], [8.894, 9.602, 9.465], [5.387, 2.637, 6.538], [9.845, 6.392, 5.791], [7.438, 6.613, 9.524], [2.47, 10.066, 7.592], [1.481, 3.273, 9.598], [4.355, 3.142, 9.104], [6.808, 6.322, 2.142], [2.052, 1.088, 3.114], [6.388, 3.477, 0.775], [0.488, 1.299, 5.823], [3.833, 9.483, 4.916], [0.051, 5.654, 2.888], [9.469, 7.407, 0.758], [1.699, 6.01, 0.502], [6.828, 9.722, 4.657], [4.737, 6.685, 4.319], [5.547, 10.117, 7.273]]}}, "run_times": ["melt and quench on the learned potential PET-MAD-S 1.6 (with VASP's single points, to correct its pressure), 6 runs (100 to 102 atoms): 3,693 to 6,710 s each on 4 vCPUs (AMD EPYC, Intel Xeon).", "r²SCAN+rVV10 relaxation in VASP, 6 runs (100 to 102 atoms): 167 to 1,469 s each on 16 vCPUs (AMD EPYC, Intel Xeon).", "r²SCAN response to a field in VASP, 4 runs (100 to 102 atoms): 747 to 1,206 s each on 16 vCPUs (AMD EPYC, Intel Xeon).", "r²SCAN+rVV10 force constants in VASP, 4 runs (100 to 102 atoms): 469 to 713 s each on 16 vCPUs (AMD EPYC).", "r²SCAN+rVV10 elastic constants in VASP, 6 runs (100 to 102 atoms): 567 to 947 s each on 16 vCPUs (AMD EPYC, Intel Xeon).", "HSE06 levels in VASP, 4 runs (100 to 102 atoms): 85 to 125 s each on 16 vCPUs (AMD EPYC, Intel Xeon).", "r²SCAN optical spectrum in VASP, 4 runs (100 to 102 atoms): 426 to 528 s each on 16 vCPUs (AMD EPYC, Intel Xeon)."]}